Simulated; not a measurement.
{"material": "amorphous SiO₂/largely crystalline HfO₂ with an oxide layer of 75% Ho and 25% U", "family": "dipole layers between amorphous silica and largely crystalline hafnia", "design": {"dopant": "U", "codopant": "Ho", "share": 75}, "added_cations_1e14_per_cm2": {"Ho": 5.44, "U": 1.81}, "method": "Learned potentials made this structure. NEP89 quenched the two films, and PET-MAD relaxed them, and then, with every mass set to 25 u, melted the middle of the stack at 5000 K, held it at 3200 K for 4.5 ps, cooled it to 1400 K in 9 ps and then to 100 K, and relaxed it. r²SCAN in our DFT code at 500 eV (PAW, Γ point, dipole correction) then relaxed it for up to 12 steps, towards 0.12 eV/Å. Atoms tagged 0 stayed where the potentials put them, and those tagged 2 moved as one body. The undoped stacks' and crystalline oxides' values were calculated beforehand in our DFT code, with the same PAW files. A threshold shift is the vacuum step of a blank, which is the same stack with a layer of HfO₂, less this stack's. The learned potential is poor for open 4f shells, so it melted Y in place of Ho, and only the DFT relaxation tells the two apart. There Ho is trivalent, with its 4f electrons held in the core, so their levels are left out of the gap.", "check_against_measurements": "This method missed its check: for six elements, differences between mean shifts were 0.32 V off, where 0.25 was allowed and predicting no change gives 0.44. That supports a large change's direction, and not its size. The other quantities are unchecked. No measured shift was compared for Ho. No measured shift was compared for U.", "limits": "There is no silicon channel, gate metal or fixed charge, and the layer was put at the interface by hand. The potentials have no explicit long-range electrostatics. PET-MAD's energies favour large dipoles more than r²SCAN's do, so it probably exaggerates differences between layers. The slab's free faces can set its gap. The melt's height is fixed by an assumed volume for each oxide, which the added thickness mostly repeats.", "note": "This is one small glass. Its step scatters from glass to glass by 0.6 to 1.2 V, depending on the layer, so only the mean of many is a prediction. A state's shares are as our DFT code divides it among the atoms, and another division would give other shares.", "caution": "Some of these results are doubtful; see the notes after them.", "zero_of_the_shifts": "The blank only adds HfO₂ to HfO₂, which should shift nothing, yet its vacuum step lies 0.26 ± 0.05 V from that of the stack with no layer, for an unknown cause. So the zero of these shifts is unsure by about that much, and those from the blank were mostly more negative than the measured ones. This layer's mean shift is negative from the blank and positive from the stack with no layer, so the calculation doesn't show which way it moves a threshold.", "threshold_shift_of_all_cells_V": {"mean": -0.225, "standard_error": 0.073, "cells": 126, "mean_from_the_stack_with_no_layer": 0.042}, "r2SCAN": {"vacuum_step_hafnia_less_silica_eV": -0.658, "slab_gap_eV": 1.464, "highest_filled_state_shares": {"O": 0.96, "Si": 0.0, "Hf": 0.04, "Ho": 0.0, "U": 0.0}, "lowest_empty_state_shares": {"O": 0.09, "Si": 0.0, "Hf": 0.0, "Ho": 0.0, "U": 0.91}, "threshold_shift_V": -1.183, "largest_force_left_eV_per_angstrom": 0.088, "dopants": {"Ho": {"effective_coordination_number": 5.77, "oxygen_bond_angstrom": 2.271, "share_of_its_oxygens_on_Si": 0.24, "share_of_its_oxygens_on_Hf": 0.69}, "U": {"effective_coordination_number": 5.02, "oxygen_bond_angstrom": 2.037, "share_of_its_oxygens_on_Si": 0.09, "share_of_its_oxygens_on_Hf": 0.55}}, "Si_O_Si_bridges": 42, "oxygens_on_one_Si": 12, "O_O_bonds": 0}, "structure_from_the_learned_potentials": {"cell_angstrom": [10.5, 10.5, 30.0], "elements": "O Si O Si O O Si Si O Si O Si O O O O Si O O O O Si Si O O O Si O O O O O Si O O O O Si O O O O Si O O Si Si Si O O O Si O O Si O O O O O O Si Si O O O O O Si Si Si Si O Hf O O Hf O O O Hf Hf O O O Hf O Hf O Hf O O Hf O O O O Hf O O O O O Hf Hf O O Hf Hf O O Hf Hf O Hf O O Hf O O O O O O O O Hf O Hf O Hf O O O O O O Hf O O O Hf Hf Hf Ho Ho U O Ho O O Ho O O O O O U O O O Ho Ho O O O O", "tags": "00111000011111000101011110011001010101110110101111110011011000000000001111222222211212111121222212111111212122222222212111122221112212121111211111111111111111111111111", "positions_angstrom": [[10.264, 2.8, 5.633], [2.263, 7.018, 7.178], [5.276, 5.024, 12.606], [7.883, 3.186, 14.345], [5.508, 7.406, 12.361], [3.798, 2.827, 8.423], [10.419, 5.594, 7.673], [8.931, 3.667, 6.142], [3.517, 6.931, 6.175], [6.055, 8.923, 12.172], [5.342, 9.721, 10.966], [3.864, 2.216, 9.941], [10.415, 7.198, 13.098], [7.601, 0.358, 10.198], [2.628, 7.058, 8.758], [5.298, 7.05, 7.998], [6.586, 6.3, 8.591], [8.73, 2.121, 15.201], [7.691, 7.498, 8.656], [9.066, 6.574, 10.812], [1.378, 5.684, 6.994], [0.199, 0.6, 12.521], [8.509, 9.843, 11.05], [9.33, 2.717, 10.299], [0.96, 0.237, 11.179], [4.754, 1.205, 6.481], [3.985, 2.627, 6.818], [5.438, 1.764, 10.174], [3.755, 4.366, 14.771], [5.816, 10.239, 8.452], [1.142, 0.468, 6.264], [7.599, 8.737, 11.803], [9.658, 3.0, 8.703], [5.688, 5.694, 16.183], [2.437, 2.69, 6.27], [10.255, 9.075, 15.969], [10.167, 6.987, 8.45], [10.35, 6.261, 11.769], [3.514, 3.112, 11.193], [9.169, 0.155, 12.248], [7.506, 3.908, 5.356], [2.565, 8.816, 10.621], [6.018, 0.292, 9.935], [3.308, 9.922, 7.574], [0.157, 2.216, 12.635], [5.055, 7.336, 6.411], [1.921, 10.193, 10.04], [9.085, 7.525, 9.502], [6.213, 5.846, 10.127], [8.232, 3.231, 12.745], [9.434, 9.014, 10.018], [5.228, 6.064, 11.394], [1.452, 8.335, 6.67], [1.031, 9.946, 8.67], [2.515, 7.229, 10.331], [3.055, 0.808, 9.844], [5.306, 8.948, 6.188], [3.718, 6.37, 10.951], [1.172, 6.59, 10.913], [5.923, 6.235, 5.546], [10.247, 4.506, 8.856], [1.723, 9.815, 7.248], [6.281, 4.722, 6.117], [6.855, 5.044, 7.606], [4.933, 3.802, 6.189], [8.547, 2.899, 7.525], [9.44, 5.187, 6.452], [0.447, 2.175, 8.118], [0.943, 2.064, 6.549], [4.836, 10.209, 7.146], [1.594, 5.953, 16.859], [9.613, 3.215, 11.865], [9.253, 1.852, 17.982], [10.202, 8.039, 17.782], [0.654, 6.344, 24.581], [0.649, 8.785, 24.642], [9.403, 2.398, 24.22], [2.4, 6.393, 22.622], [4.149, 6.342, 24.579], [2.401, 1.145, 22.638], [2.4, 7.639, 24.211], [0.284, 3.214, 18.281], [8.176, 4.619, 15.126], [9.4, 9.118, 22.829], [3.641, 0.982, 13.627], [5.902, 2.397, 24.22], [3.064, 7.644, 20.037], [5.87, 0.657, 20.442], [4.214, 5.423, 18.641], [2.505, 5.721, 20.221], [5.897, 6.397, 22.621], [1.708, 4.355, 16.933], [0.653, 4.98, 23.104], [2.4, 3.863, 22.823], [7.651, 8.786, 24.644], [0.651, 3.542, 24.639], [7.528, 10.409, 16.034], [9.4, 7.641, 24.213], [7.645, 10.473, 20.944], [2.708, 1.166, 19.468], [9.438, 4.829, 18.388], [5.019, 8.392, 15.96], [6.331, 0.408, 18.467], [9.328, 5.734, 20.272], [4.151, 10.232, 23.12], [2.03, 3.752, 19.535], [9.403, 6.393, 22.625], [0.832, 8.303, 14.45], [7.652, 10.233, 23.123], [5.902, 3.868, 22.825], [7.652, 1.1, 24.597], [2.401, 2.395, 24.22], [0.651, 10.232, 23.121], [9.404, 3.863, 22.821], [7.654, 4.98, 23.102], [0.654, 1.098, 24.597], [4.149, 8.784, 24.641], [3.109, 0.945, 17.433], [4.152, 1.098, 24.596], [6.644, 4.057, 18.005], [4.132, 4.9, 21.043], [8.244, 7.274, 16.938], [0.002, 2.386, 20.152], [5.902, 9.122, 22.833], [7.654, 3.542, 24.635], [5.901, 1.149, 22.638], [5.9, 7.64, 24.211], [0.518, 6.77, 16.003], [7.607, 5.396, 16.803], [1.254, 1.765, 17.157], [4.15, 4.979, 23.104], [2.4, 9.118, 22.829], [7.493, 5.042, 20.788], [9.402, 1.144, 22.639], [0.852, 9.391, 18.71], [7.649, 6.345, 24.575], [4.212, 10.198, 21.018], [1.823, 2.189, 20.834], [0.648, 5.304, 20.987], [0.903, 0.055, 21.034], [4.15, 3.541, 24.636], [4.043, 4.445, 16.76], [2.452, 9.561, 20.026], [5.765, 4.431, 19.884], [6.57, 1.934, 16.827], [4.493, 6.441, 14.393], [4.033, 9.913, 14.708], [8.825, 9.603, 18.118], [9.988, 0.702, 16.206], [0.682, 10.278, 13.817], [2.451, 10.151, 15.928], [9.52, 0.352, 19.839], [3.084, 6.398, 16.339], [4.858, 0.596, 16.173], [2.832, 8.068, 14.076], [10.284, 4.673, 12.033], [5.79, 9.635, 13.575], [6.951, 9.118, 17.278], [4.305, 2.624, 17.384], [6.311, 2.804, 14.611], [1.4, 6.557, 18.367], [4.472, 3.036, 13.169], [4.072, 7.595, 17.949], [9.386, 7.472, 19.58], [3.59, 9.664, 18.322], [5.597, 2.565, 20.183], [6.164, 7.982, 18.578]]}, "structure_after_r2SCAN": {"cell_angstrom": [10.5, 10.5, 30.0], "elements": "O Si O Si O O Si Si O Si O Si O O O O Si O O O O Si Si O O O Si O O O O O Si O O O O Si O O O O Si O O Si Si Si O O O Si O O Si O O O O O O Si Si O O O O O Si Si Si Si O Hf O O Hf O O O Hf Hf O O O Hf O Hf O Hf O O Hf O O O O Hf O O O O O Hf Hf O O Hf Hf O O Hf Hf O Hf O O Hf O O O O O O O O Hf O Hf O Hf O O O O O O Hf O O O Hf Hf Hf Ho Ho U O Ho O O Ho O O O O O U O O O Ho Ho O O O O", "tags": "00111000011111000101011110011001010101110110101111110011011000000000001111222222211212111121222212111111212122222222212111122221112212121111211111111111111111111111111", "positions_angstrom": [[10.264, 2.8, 5.633], [2.263, 7.018, 7.178], [5.212, 4.877, 12.522], [7.673, 3.018, 14.188], [5.567, 7.283, 12.388], [3.798, 2.827, 8.423], [10.419, 5.594, 7.673], [8.931, 3.667, 6.142], [3.517, 6.931, 6.175], [6.076, 8.805, 12.126], [5.32, 9.546, 10.901], [3.779, 2.176, 9.918], [10.401, 7.231, 12.997], [7.523, 0.342, 10.216], [2.628, 7.058, 8.758], [5.298, 7.05, 7.998], [6.586, 6.3, 8.591], [8.494, 1.959, 15.068], [7.691, 7.498, 8.656], [9.061, 6.572, 10.77], [1.378, 5.684, 6.994], [0.118, 0.608, 12.517], [8.472, 9.832, 11.016], [9.311, 2.692, 10.274], [0.947, 0.22, 11.223], [4.754, 1.205, 6.481], [3.985, 2.627, 6.818], [5.32, 1.677, 10.285], [3.574, 4.161, 14.564], [5.816, 10.239, 8.452], [1.142, 0.468, 6.264], [7.619, 8.67, 11.751], [9.658, 3.0, 8.703], [5.464, 5.461, 16.071], [2.437, 2.69, 6.27], [9.994, 8.86, 15.817], [10.167, 6.987, 8.45], [10.326, 6.225, 11.731], [3.343, 3.099, 11.114], [9.098, 0.182, 12.197], [7.506, 3.908, 5.356], [2.471, 8.764, 10.655], [5.944, 0.229, 9.962], [3.308, 9.922, 7.574], [0.087, 2.22, 12.631], [5.055, 7.336, 6.411], [1.872, 10.156, 10.063], [9.085, 7.54, 9.483], [6.223, 5.806, 10.111], [8.096, 3.107, 12.617], [9.427, 9.04, 9.982], [5.233, 5.986, 11.375], [1.452, 8.335, 6.67], [1.031, 9.946, 8.67], [2.492, 7.178, 10.335], [3.007, 0.756, 9.82], [5.306, 8.948, 6.188], [3.744, 6.388, 10.945], [1.187, 6.436, 10.89], [5.923, 6.235, 5.546], [10.247, 4.506, 8.856], [1.723, 9.815, 7.248], [6.281, 4.722, 6.117], [6.855, 5.044, 7.606], [4.933, 3.802, 6.189], [8.547, 2.899, 7.525], [9.44, 5.187, 6.452], [0.447, 2.175, 8.118], [0.943, 2.064, 6.549], [4.836, 10.209, 7.146], [1.386, 5.695, 16.614], [9.53, 3.188, 11.841], [9.015, 1.545, 17.768], [9.98, 7.73, 17.574], [0.392, 5.966, 24.286], [0.387, 8.408, 24.347], [9.141, 2.02, 23.924], [2.138, 6.015, 22.327], [3.887, 5.965, 24.284], [2.139, 0.768, 22.343], [2.138, 7.261, 23.916], [0.05, 2.926, 18.022], [7.946, 4.453, 14.951], [9.138, 8.74, 22.534], [3.508, 0.802, 13.478], [5.64, 2.02, 23.925], [2.835, 7.3, 19.742], [5.618, 0.289, 20.175], [3.982, 5.106, 18.415], [2.25, 5.384, 19.953], [5.635, 6.019, 22.326], [1.485, 4.092, 16.638], [0.391, 4.602, 22.809], [2.138, 3.486, 22.528], [7.389, 8.408, 24.349], [0.389, 3.164, 24.343], [7.388, 10.188, 15.827], [9.138, 7.264, 23.917], [7.395, 10.128, 20.669], [2.478, 0.833, 19.191], [9.156, 4.531, 18.117], [4.907, 8.11, 15.689], [6.109, 0.098, 18.193], [9.076, 5.424, 20.06], [3.889, 9.854, 22.825], [1.801, 3.413, 19.226], [9.141, 6.016, 22.33], [0.779, 8.27, 14.412], [7.39, 9.856, 22.827], [5.64, 3.49, 22.53], [7.39, 0.722, 24.302], [2.139, 2.017, 23.925], [0.389, 9.854, 22.826], [9.142, 3.486, 22.526], [7.392, 4.602, 22.806], [0.392, 0.72, 24.302], [3.887, 8.406, 24.345], [2.851, 0.611, 17.175], [3.89, 0.72, 24.3], [6.383, 3.71, 17.764], [3.848, 4.494, 20.764], [8.036, 7.012, 16.704], [-0.217, 2.081, 19.886], [5.64, 8.744, 22.538], [7.392, 3.165, 24.34], [5.639, 0.772, 22.343], [5.638, 7.262, 23.916], [0.37, 6.603, 15.775], [7.412, 5.118, 16.667], [1.022, 1.468, 16.886], [3.888, 4.602, 22.808], [2.138, 8.74, 22.534], [7.243, 4.677, 20.512], [9.14, 0.766, 22.344], [0.628, 9.097, 18.428], [7.387, 5.967, 24.28], [3.958, 9.835, 20.732], [1.598, 1.862, 20.558], [0.392, 4.92, 20.695], [0.649, -0.285, 20.747], [3.888, 3.163, 24.341], [3.814, 4.148, 16.553], [2.207, 9.214, 19.747], [5.51, 4.063, 19.653], [6.375, 1.667, 16.617], [4.361, 6.213, 14.276], [3.932, 9.66, 14.448], [8.554, 9.277, 17.969], [9.731, 0.474, 15.966], [0.495, 10.28, 13.84], [2.263, 9.749, 15.654], [9.265, 0.085, 19.631], [2.887, 6.157, 16.14], [4.672, 0.266, 15.963], [2.778, 7.881, 13.843], [10.15, 4.66, 12.07], [5.8, 9.62, 13.467], [6.774, 8.851, 17.021], [4.042, 2.293, 17.083], [6.11, 2.598, 14.427], [1.116, 6.209, 18.14], [4.324, 2.875, 13.026], [3.929, 7.271, 17.738], [9.168, 7.151, 19.365], [3.36, 9.321, 18.053], [5.341, 2.193, 19.9], [5.984, 7.713, 18.33]]}, "notes_on_the_results": {"known_limit": "Where our DFT code holds a lanthanide's 4f shell in the core, it uses pslibrary's PAW files with an added f projector. That projector was set by agreement with VASP, so a repeat in VASP isn't wholly independent. "}, "run_times": ["melt and quench of 2 cells with the learned potential PET-MAD, 64 runs (167 atoms): 2,405 to 5,706 s each on 4 vCPUs (AMD EPYC, Intel Xeon).", "r²SCAN relaxation in our DFT code, 128 runs (167 atoms): 357 to 2,439 s each on 16 vCPUs (AMD EPYC, Intel Xeon).", "HSE06 single point in our DFT code, 4 runs (167 atoms): 671 to 1,507 s each on 16 vCPUs (AMD EPYC, Intel Xeon)."]}